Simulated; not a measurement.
{"formula": "C2H5O5P", "space_group": "P2_12_12_1", "property": "orbital make-up of the electronic states", "method": {"name": "r²SCAN+rVV10, with Löwdin's projections of the states", "program": "our DFT code", "known_error": "In our tests on 61 crystals, our DFT code and VASP agreed within 0.05 eV on a centre and 1 point on a share nine times in ten, but another choice of orbitals often changes a share by 10 to 60% of itself, and typically moves a centre by 0.1 eV, or by 0.3 for an early metal's d and 0.7 for a metal's p."}, "notes": ["Our DFT code projects the states on free atoms' orbitals, made orthogonal by Löwdin's method, and our own script averages over energy, so counts and shares are approximate.", "A shell's centre is the mean energy of the middle 80% of its filled states, over all its element's atoms, and its marks are the means around their 10% and 90% points. Its count includes its share of the bonds, so a formally empty shell has one too.", "What a shell has below the lowest energy that is counted, as in the 2s bands of N, O and F, is left out, so its count can be short.", "Energies are from the valence-band top, and states are counted down to −12 eV. A shell may have gaps between its marks, so its centre is a mean and needn't be a level. Weight in a distant band can pull a mark far out, and the centre too.", "The shares of the highest filled and the lowest empty state are means over any states that are degenerate with them. Those within 0.3 eV can differ, since a flatter band nearby can outweigh that state.", "The rest of the states lies in shells that aren't named, such as most elements' outer s, or in no orbital, as between the atoms.", "The remaining notes are on the crystal's structure and ground state.", "In a crystal of molecules, the gap in r²SCAN+rVV10 was typically 35 to 45% narrower than by G₀W₀ in our tests."], "values": {"filled_shells": {"C 2p": {"electrons_per_atom": 2.5, "centre_eV": -4.36, "lower_mark_eV": -7.1, "upper_mark_eV": -1.1}, "H 1s": {"electrons_per_atom": 0.5, "centre_eV": -5.81, "lower_mark_eV": -9.2, "upper_mark_eV": -2.4}, "P 3p": {"electrons_per_atom": 1.3, "centre_eV": -5.25, "lower_mark_eV": -7.9, "upper_mark_eV": -2.3}, "O 2p": {"electrons_per_atom": 4.9, "centre_eV": -2.93, "lower_mark_eV": -7.7, "upper_mark_eV": -0.4}}, "shares_within_0.3_eV_of_the_valence_band_top_percent": {"O 2p": 87, "C 2p": 9, "H 1s": 1, "the rest": 2}, "shares_within_0.3_eV_of_the_conduction_band_bottom_percent": {"C 2p": 51, "O 2p": 34, "H 1s": 5, "P 3p": 2, "the rest": 8}, "shares_of_the_highest_filled_state_percent": {"O 2p": 89, "C 2p": 8, "H 1s": 1, "the rest": 2}, "shares_of_the_lowest_empty_state_percent": {"C 2p": 52, "O 2p": 35, "H 1s": 5, "P 3p": 2, "the rest": 7}}, "structure": {"cell": {"a": 5.867, "b": 7.577, "c": 10.268}, "sites": [["C", "4a", 0.1641, 0.2501, 0.1057], ["C", "4a", 0.1626, 0.3262, 0.2407], ["H", "4a", -0.0008, 0.2956, 0.287], ["H", "4a", 0.126, 0.1184, 0.7779], ["H", "4a", 0.1426, 0.5349, 0.9873], ["H", "4a", 0.1598, 0.0326, 0.0104], ["H", "4a", 0.1813, 0.4694, 0.2367], ["P", "4a", 0.1187, 0.7641, 0.845], ["O", "4a", 0.1116, 0.2316, 0.7258], ["O", "4a", 0.1323, 0.6685, 0.9781], ["O", "4a", 0.1457, 0.9585, 0.8702], ["O", "4a", 0.1638, 0.3387, 0.0054], ["O", "4a", 0.1641, 0.0779, 0.1036]], "relaxed_in": "r²SCAN+rVV10", "starting_structure": "a measured one from the Crystallography Open Database"}, "ground_state": {"method": "r²SCAN+rVV10", "program": "our DFT code", "energy_above_hull_meV_per_atom": 110, "magnetic_order": "none"}, "notes_on_the_results": {"notes": ["The remaining notes are on the crystal's structure and ground state.", "Its volume ends 6% smaller than in the measured structure from which it began. The calculation leaves out thermal and zero-point expansion."]}, "run_times": {"this_property": ["Our DFT code, r²SCAN+rVV10 single point with density of states (52 atoms, 60 k-points, 480-point k-mesh for the density of states): 91 s on 16 vCPUs (AMD EPYC)."]}}